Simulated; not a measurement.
{"material": "amorphous SiO₂/largely crystalline HfO₂ with an oxide layer of 50% B and 50% Sc, at 10.9×10¹⁴ cations/cm²", "family": "thinner and thicker dipole layers between amorphous silica and largely crystalline hafnia", "design": {"dopant": "Sc", "codopant": "B", "share": 50, "cations": 12}, "added_cations_1e14_per_cm2": {"B": 5.44, "Sc": 5.44}, "method": "Learned potentials made this structure. NEP89 quenched the two films, and PET-MAD relaxed them, and then, with every mass set to 25 u, melted the middle of the stack at 5000 K, held it at 3200 K for 4.5 ps, cooled it to 1400 K in 9 ps and then to 100 K, and relaxed it. r²SCAN at 500 eV (PAW, Γ point, dipole correction) then relaxed it for up to 12 steps, towards 0.12 eV/Å. Atoms tagged 0 stayed where the potentials put them, and those tagged 2 moved as one body. The undoped stacks' and crystalline oxides' values were calculated beforehand in the DFT code, with the same PAW files. A threshold shift is the vacuum step of a blank, which is the same stack with a layer of HfO₂, less this stack's. The blank's layer has as many cations as this one. What HSE06 adds to the blank is taken from a blank with eight. No cell was tested for whether bonds still join the silica to the hafnia.", "check_against_measurements": "At this dose the method failed its check. With La, Al and Y, mean shifts from the blank were 0.37 V off, where predicting no shift gives 0.29, though the three came out in the measured order. From the stack with no layer, which wasn't the check's zero, they were 0.20 V off. The measured values were interpolated or scaled from other doses, and the other elements and quantities are unchecked at this one. No measured shift was compared for B. Measured with Sc alone, in other stacks: −0.05 V for a whole film of its oxide, with fixed charge taken out (Adachi et al., ECS Transactions 11(4), 157, 2007).", "limits": "There is no silicon channel, gate metal or fixed charge, and the layer was put at the interface by hand. The potentials have no explicit long-range electrostatics. PET-MAD's energies favour large dipoles more than r²SCAN's do, so it probably exaggerates differences between layers. The slab's free faces can set its gap. The melt's height is fixed by an assumed volume for each oxide, which the added thickness mostly repeats.", "note": "This is one small glass. Its step scatters from glass to glass by 0.6 to 1.2 V, depending on the layer, so only the mean of many is a prediction. A state's shares are as the DFT code divides it among the atoms, and another division would give other shares.", "zero_of_the_shifts": "The blank only adds HfO₂ to HfO₂, which should shift nothing, yet its vacuum step lies 0.41 ± 0.05 V from that of the stack with no layer, for an unknown cause. So the zero of these shifts is unsure by about that much, and those from the blank were mostly more negative than the measured ones. This layer's mean shift is negative from the blank and positive from the stack with no layer, so the calculation doesn't show which way it moves a threshold.", "threshold_shift_of_all_cells_V": {"mean": -0.246, "standard_error": 0.081, "cells": 127, "mean_from_the_stack_with_no_layer": 0.161}, "r2SCAN": {"vacuum_step_hafnia_less_silica_eV": -2.126, "slab_gap_eV": 3.809, "highest_filled_state_shares": {"O": 0.93, "Si": 0.02, "Hf": 0.0, "Sc": 0.05, "B": 0.0}, "lowest_empty_state_shares": {"O": 0.4, "Si": 0.0, "Hf": 0.6, "Sc": 0.0, "B": 0.0}, "threshold_shift_V": 0.658, "largest_force_left_eV_per_angstrom": 0.246, "dopants": {"B": {"effective_coordination_number": 2.98, "oxygen_bond_angstrom": 1.376, "share_of_its_oxygens_on_Si": 0.28, "share_of_its_oxygens_on_Hf": 0.72}, "Sc": {"effective_coordination_number": 5.12, "oxygen_bond_angstrom": 2.069, "share_of_its_oxygens_on_Si": 0.42, "share_of_its_oxygens_on_Hf": 0.62}}, "Si_O_Si_bridges": 40, "oxygens_on_one_Si": 16, "O_O_bonds": 0}, "structure_from_the_learned_potentials": {"cell_angstrom": [10.5, 10.5, 30.0], "elements": "O O Si O O O O O O O Si O O O Si Si O O Si Si O O Si Si O O Si O Si Si O Si Si Si Si Si O Si Si O Si O Si O O O O O Si O O O O O O Si O O O O O O O Si O O Si O O O O O O Hf Hf Hf O O O Hf O O O O O Hf O O O Hf Hf Hf O O O Hf O O O O O Hf O O O O O O O Hf O O O O Hf O Hf O O Hf Hf O O O Hf O O O O O Hf O Hf Hf Hf Hf O Hf O O O Hf O Hf O O O Sc Sc B B Sc O O O O O Sc Sc O O B B Sc O O B O B O O O O O", "tags": "101000101101001011110110100000111000111111111010111100001000001000010111221122212111221111121222212112122121221211111212211122222221111211122221111111111111111111111111111111", "positions_angstrom": [[8.526, 8.532, 10.254], [10.096, 2.97, 6.254], [1.085, 9.904, 11.597], [10.276, 7.886, 8.378], [8.275, 9.634, 7.734], [0.673, 5.413, 7.496], [8.608, 5.248, 10.357], [6.567, 9.819, 5.589], [0.609, 5.942, 9.799], [1.176, 0.564, 12.748], [7.968, 6.648, 6.603], [9.064, 6.973, 12.611], [10.433, 0.871, 7.799], [6.603, 4.826, 8.595], [6.943, 8.444, 13.725], [10.237, 1.318, 6.244], [5.056, 2.413, 12.518], [1.482, 1.984, 15.164], [8.945, 1.478, 15.883], [1.784, 4.138, 11.744], [8.426, 7.992, 5.748], [3.287, 1.347, 11.077], [5.855, 3.79, 12.659], [3.906, 7.888, 8.153], [4.201, 7.001, 11.675], [9.047, 0.356, 5.62], [1.273, 0.52, 8.63], [5.052, 3.951, 6.774], [8.095, 9.594, 6.121], [8.754, 8.41, 8.686], [6.437, 4.087, 11.19], [3.815, 8.572, 11.222], [3.117, 2.448, 9.866], [2.573, 0.771, 6.09], [4.541, 2.48, 7.225], [5.128, 10.182, 6.254], [2.272, 8.816, 11.621], [0.732, 0.766, 14.347], [8.889, 8.417, 11.822], [7.708, 9.243, 12.561], [7.01, 5.189, 10.147], [4.698, 9.492, 12.171], [3.53, 1.893, 12.611], [2.848, 3.928, 10.481], [2.407, 3.061, 12.823], [2.347, 10.496, 7.526], [7.52, 0.786, 16.022], [4.578, 6.407, 8.004], [10.062, 4.639, 9.98], [0.29, 3.767, 11.139], [6.349, 6.572, 10.734], [9.974, 0.808, 16.981], [7.896, 7.128, 8.172], [5.435, 1.147, 6.936], [3.135, 2.264, 6.428], [9.962, 4.317, 7.217], [6.835, 3.804, 13.938], [4.354, 2.448, 8.831], [2.32, 7.533, 7.915], [6.473, 6.124, 6.246], [8.878, 5.3, 6.493], [1.109, 0.936, 5.409], [4.046, 8.583, 9.614], [0.96, 6.769, 8.39], [9.624, 3.639, 8.663], [4.681, 8.892, 7.14], [5.628, 5.337, 7.397], [1.805, 1.99, 9.064], [3.78, 10.468, 5.33], [10.276, 9.135, 12.047], [3.552, 0.956, 13.944], [0.944, 10.257, 10.004], [5.802, 5.611, 22.659], [7.057, 2.109, 24.24], [6.297, 9.898, 16.772], [5.815, 1.955, 20.428], [8.525, 5.613, 22.846], [5.803, 2.11, 22.658], [5.765, 0.36, 24.615], [3.443, 4.036, 19.266], [5.763, 7.366, 24.615], [4.754, 8.99, 18.994], [7.559, 9.427, 18.551], [1.964, 0.429, 20.268], [0.51, 3.862, 24.607], [9.641, 7.361, 23.133], [2.743, 3.558, 17.303], [7.127, 7.494, 20.368], [4.755, 4.871, 13.314], [3.364, 7.393, 19.338], [8.826, 7.436, 19.171], [7.059, 9.108, 24.24], [7.267, 0.194, 20.559], [3.277, 2.112, 22.854], [5.805, 9.106, 22.657], [9.64, 3.861, 23.132], [0.511, 0.361, 24.608], [4.199, 2.159, 19.154], [8.527, 9.11, 22.846], [2.261, 5.736, 18.914], [4.68, 0.295, 21.0], [4.389, 7.364, 23.145], [10.172, 8.903, 18.813], [8.206, 7.36, 24.663], [2.952, 3.862, 24.667], [2.117, 0.92, 17.514], [5.764, 3.864, 24.615], [7.525, 3.024, 20.382], [8.204, 3.861, 24.659], [1.802, 9.11, 24.24], [4.645, 7.346, 21.028], [0.51, 7.361, 24.608], [1.919, 7.424, 20.746], [6.477, 1.004, 18.544], [6.03, 5.712, 20.565], [9.894, 7.318, 20.94], [0.709, 1.978, 20.553], [0.553, 5.605, 22.651], [3.301, 5.146, 15.587], [1.803, 5.609, 24.239], [7.058, 5.611, 24.24], [6.814, 5.497, 16.366], [1.926, 3.82, 20.59], [6.073, 9.374, 14.7], [9.64, 0.362, 23.134], [3.275, 9.114, 22.854], [2.951, 0.362, 24.67], [3.276, 5.613, 22.853], [0.55, 2.109, 22.652], [8.206, 0.36, 24.662], [4.391, 0.362, 23.146], [10.037, 0.344, 21.025], [5.476, 4.471, 15.276], [0.755, 5.646, 20.357], [5.922, 9.089, 20.603], [4.391, 3.864, 23.143], [10.12, 5.85, 18.668], [0.788, 9.207, 20.462], [6.242, 7.828, 16.814], [0.552, 9.107, 22.652], [8.523, 2.11, 22.846], [1.804, 2.111, 24.239], [2.949, 7.362, 24.668], [9.52, 5.134, 16.558], [0.118, 2.678, 18.887], [3.212, 7.892, 14.391], [2.216, 8.924, 18.619], [0.856, 9.859, 17.159], [4.117, 9.507, 14.103], [5.587, 6.898, 11.815], [7.296, 0.115, 19.174], [3.444, 1.636, 15.946], [7.88, 5.239, 19.834], [0.985, 4.73, 16.388], [1.746, 5.548, 12.465], [4.996, 2.808, 15.987], [4.415, 10.46, 16.602], [0.764, 2.5, 17.088], [3.159, 6.17, 13.612], [9.663, 4.022, 20.94], [9.633, 1.17, 14.425], [8.388, 4.051, 20.342], [2.368, 4.576, 16.396], [3.483, 0.18, 18.842], [1.07, 9.912, 15.201], [9.526, 5.872, 14.751], [8.923, 6.812, 13.979], [4.875, 3.904, 20.926], [7.084, 6.799, 16.739], [4.77, 5.681, 19.017], [8.063, 7.683, 14.638], [8.41, 6.875, 17.22], [6.104, 7.213, 13.045], [9.18, 3.119, 16.296]]}, "structure_after_r2SCAN": {"cell_angstrom": [10.5, 10.5, 30.0], "elements": "O O Si O O O O O O O Si O O O Si Si O O Si Si O O Si Si O O Si O Si Si O Si Si Si Si Si O Si Si O Si O Si O O O O O Si O O O O O O Si O O O O O O O Si O O Si O O O O O O Hf Hf Hf O O O Hf O O O O O Hf O O O Hf Hf Hf O O O Hf O O O O O Hf O O O O O O O Hf O O O O Hf O Hf O O Hf Hf O O O Hf O O O O O Hf O Hf Hf Hf Hf O Hf O O O Hf O Hf O O O Sc Sc B B Sc O O O O O Sc Sc O O B B Sc O O B O B O O O O O", "tags": "101000101101001011110110100000111000111111111010111100001000001000010111221122212111221111121222212112122121221211111212211122222221111211122221111111111111111111111111111111", "positions_angstrom": [[8.513, 8.588, 10.24], [10.096, 2.97, 6.254], [1.092, 9.818, 11.528], [10.276, 7.886, 8.378], [8.275, 9.634, 7.734], [0.673, 5.413, 7.496], [8.648, 5.284, 10.332], [6.567, 9.819, 5.589], [0.643, 5.932, 9.8], [1.381, 0.499, 12.618], [7.968, 6.648, 6.603], [9.119, 7.005, 12.494], [10.433, 0.871, 7.799], [6.603, 4.826, 8.595], [6.887, 8.326, 13.676], [10.237, 1.318, 6.244], [5.146, 2.328, 12.411], [1.576, 1.912, 15.036], [9.068, 1.248, 15.684], [1.806, 4.085, 11.728], [8.426, 7.992, 5.748], [3.353, 1.302, 11.018], [5.959, 3.681, 12.593], [3.906, 7.888, 8.153], [4.178, 6.893, 11.632], [9.047, 0.356, 5.62], [1.273, 0.52, 8.63], [5.052, 3.951, 6.774], [8.095, 9.594, 6.121], [8.754, 8.41, 8.686], [6.551, 4.032, 11.151], [3.732, 8.455, 11.22], [3.123, 2.43, 9.852], [2.573, 0.771, 6.09], [4.541, 2.48, 7.225], [5.128, 10.182, 6.254], [2.155, 8.601, 11.549], [0.919, 0.672, 14.199], [8.867, 8.476, 11.796], [7.63, 9.195, 12.555], [7.058, 5.17, 10.119], [4.521, 9.379, 12.242], [3.614, 1.832, 12.548], [2.861, 3.911, 10.461], [2.486, 3.003, 12.773], [2.347, 10.496, 7.526], [7.668, 0.491, 15.837], [4.578, 6.407, 8.004], [10.09, 4.636, 9.973], [0.305, 3.743, 11.131], [6.338, 6.526, 10.688], [10.131, 0.574, 16.744], [7.896, 7.128, 8.172], [5.435, 1.147, 6.936], [3.135, 2.264, 6.428], [9.962, 4.317, 7.217], [6.943, 3.66, 13.876], [4.354, 2.448, 8.831], [2.32, 7.533, 7.915], [6.473, 6.124, 6.246], [8.878, 5.3, 6.493], [1.109, 0.936, 5.409], [4.039, 8.552, 9.631], [0.96, 6.769, 8.39], [9.624, 3.639, 8.663], [4.681, 8.892, 7.14], [5.628, 5.337, 7.397], [1.786, 1.982, 9.09], [3.78, 10.468, 5.33], [10.198, 9.284, 12.069], [3.693, 0.952, 13.914], [0.969, 10.179, 9.954], [6.032, 5.433, 22.344], [7.287, 1.931, 23.926], [6.387, 9.708, 16.682], [6.008, 1.831, 20.169], [8.755, 5.435, 22.531], [6.033, 1.932, 22.343], [5.995, 0.182, 24.3], [3.662, 3.859, 18.98], [5.993, 7.188, 24.3], [5.057, 8.86, 18.663], [7.734, 9.307, 18.506], [2.213, 0.221, 20.06], [0.74, 3.684, 24.292], [9.871, 7.184, 22.818], [2.778, 3.368, 17.108], [7.388, 7.268, 20.176], [4.874, 4.76, 13.262], [3.642, 7.222, 19.034], [9.062, 7.272, 18.919], [7.289, 8.93, 23.926], [7.502, 0.174, 20.42], [3.507, 1.934, 22.54], [6.035, 8.928, 22.342], [9.869, 3.683, 22.818], [0.741, 0.183, 24.293], [4.432, 1.992, 18.847], [8.757, 8.932, 22.532], [2.54, 5.58, 18.626], [4.919, 0.127, 20.67], [4.619, 7.186, 22.83], [10.416, 8.744, 18.545], [8.436, 7.182, 24.348], [3.181, 3.684, 24.352], [2.221, 0.797, 17.386], [5.993, 3.686, 24.301], [7.488, 3.324, 20.33], [8.434, 3.684, 24.344], [2.032, 8.932, 23.925], [4.914, 7.172, 20.69], [0.739, 7.183, 24.293], [2.199, 7.246, 20.45], [6.843, 0.988, 18.361], [6.325, 5.433, 20.241], [10.159, 7.153, 20.654], [0.944, 1.755, 20.264], [0.783, 5.428, 22.336], [3.414, 4.985, 15.475], [2.033, 5.431, 23.924], [7.288, 5.434, 23.925], [7.179, 5.34, 16.192], [2.094, 3.619, 20.234], [5.988, 9.189, 14.681], [9.87, 0.184, 22.82], [3.505, 8.936, 22.54], [3.18, 0.184, 24.355], [3.505, 5.435, 22.538], [0.78, 1.931, 22.338], [8.436, 0.182, 24.347], [4.621, 0.184, 22.831], [10.268, 0.136, 20.731], [5.645, 4.402, 15.21], [1.006, 5.486, 20.045], [6.24, 8.911, 20.279], [4.621, 3.686, 22.828], [10.412, 5.737, 18.38], [1.045, 9.008, 20.182], [6.453, 7.623, 16.723], [0.782, 8.929, 22.338], [8.753, 1.933, 22.531], [2.034, 1.933, 23.924], [3.179, 7.184, 24.353], [9.588, 4.977, 16.307], [0.104, 2.405, 18.702], [3.3, 7.682, 14.505], [2.478, 8.76, 18.36], [1.08, 9.687, 16.943], [3.963, 9.408, 14.183], [5.566, 6.808, 11.758], [7.584, 0.073, 19.044], [3.568, 1.614, 15.869], [8.191, 5.187, 19.312], [1.06, 4.564, 16.147], [1.77, 5.48, 12.48], [5.157, 2.786, 15.986], [4.534, 10.406, 16.523], [0.813, 2.346, 16.914], [3.249, 6.037, 13.568], [9.847, 3.958, 20.627], [9.794, 0.936, 14.243], [8.606, 4.084, 20.038], [2.431, 4.41, 16.212], [3.699, 0.022, 18.615], [1.453, 9.826, 14.982], [9.593, 5.762, 14.527], [8.96, 6.741, 13.833], [4.953, 3.737, 20.672], [7.373, 6.682, 16.525], [5.059, 5.45, 18.706], [8.052, 7.541, 14.533], [8.707, 6.834, 16.944], [6.078, 7.097, 12.995], [9.279, 2.893, 16.086]]}, "run_times": ["melt and quench of 2 cells with the learned potential PET-MAD, 64 runs (174 atoms): 3,039 to 5,379 s each on 4 vCPUs (AMD EPYC).", "r²SCAN relaxation, 127 runs (174 atoms): 98 to 826 s each on 16 vCPUs (AMD EPYC, Intel Xeon).", "HSE06 single point, 4 runs (174 atoms): 584 to 919 s each on 16 vCPUs (AMD EPYC, Intel Xeon)."]}